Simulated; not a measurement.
{"formula": "K2AgIn3Se6", "space_group": "C2/c", "property": "formation and cohesive energy", "units": {"formation energy": "eV per atom", "cohesive energy": "eV per atom"}, "notes": ["These energies are for 0 K, without zero-point motion, and without spin–orbit coupling unless their method names it.", "The starting structure is a calculated one from the Materials Project, with 48 atoms in the primitive cell.", "A method without structure_from relaxed the crystal itself. Its time sums all of its runs on this crystal, with any search of magnetic orders. A method with structure_from starts from that ground state, whose runs its time leaves out, and so does one with relaxed_again_from, which then relaxes the crystal by its own method. Runs on elements and free atoms, which many crystals share, are mostly left out too. Machines differ, so like runs' times can differ severalfold. K-points are counted before symmetry."], "calculated": {"the local density approximation": [{"method": "LDA", "program": "our DFT code", "notes": ["Its PAW files were made for PBE, and in tests two programs' LDA formation energies typically differed by 0.01 eV per atom, and by 0.02 in oxides."], "values": {"formation energy": -0.721}, "vCPU_hours": 0.61, "longest_run": "Our DFT code, LDA single point with band energies (48 atoms, 9 k-points, bands at 40 k-points): 44 s on 16 vCPUs (AMD EPYC)"}], "GGAs": [{"method": "AM05", "program": "VASP 6.6.1", "values": {"formation energy": -0.735}}, {"method": "BLYP", "program": "our DFT code", "values": {"formation energy": -0.815}, "vCPU_hours": 1.6, "longest_run": "Our DFT code, BLYP single point with band energies (48 atoms, 16 k-points, bands at 51 k-points): 2.7 min on 16 vCPUs (Intel Xeon)"}, {"method": "PBE", "program": "VASP 6.6.1", "values": {"formation energy": -0.761}}, {"method": "PBE", "program": "our DFT code", "values": {"formation energy": -0.762}, "vCPU_hours": 0.89, "longest_run": "Our DFT code, PBE single point (48 atoms, 36 k-points): 60 s on 16 vCPUs (Intel Xeon)"}, {"method": "PBEsol", "program": "our DFT code", "values": {"formation energy": -0.723}, "vCPU_hours": 1.6, "longest_run": "Our DFT code, PBEsol single point (48 atoms, 36 k-points): 1.7 min on 16 vCPUs (Intel Xeon)"}, {"method": "PBEsol", "program": "VASP 6.6.1", "values": {"formation energy": -0.723}}, {"method": "revPBE", "program": "our DFT code", "values": {"formation energy": -0.746}, "vCPU_hours": 0.87, "longest_run": "Our DFT code, revPBE single point with band energies (48 atoms, 9 k-points, bands at 40 k-points): 1.7 min on 16 vCPUs (Intel Xeon)"}, {"method": "RPBE", "program": "our DFT code", "values": {"formation energy": -0.745}, "vCPU_hours": 0.85, "longest_run": "Our DFT code, RPBE relaxation (48 atoms, 9 k-points, 7 steps): 58 s on 16 vCPUs (Intel Xeon)"}], "GGAs with dispersion forces": [{"method": "BEEF-vdW", "program": "VASP 6.6.1", "values": {"formation energy": -0.772}}, {"method": "optB86b-vdW", "program": "VASP 6.6.1", "values": {"formation energy": -0.737}}, {"method": "optB88-vdW", "program": "VASP 6.6.1", "values": {"formation energy": -0.768}}, {"method": "PBE+D3", "program": "our DFT code", "values": {"formation energy": -0.73}, "vCPU_hours": 1.7, "longest_run": "Our DFT code, PBE+D3 single point with band energies (48 atoms, 9 k-points, bands at 40 k-points): 2.1 min on 16 vCPUs (Intel Xeon)"}, {"method": "rev-vdW-DF2", "program": "VASP 6.6.1", "values": {"formation energy": -0.732}}, {"method": "revPBE+D3", "program": "our DFT code", "values": {"formation energy": -0.707}, "vCPU_hours": 0.93, "longest_run": "Our DFT code, revPBE+D3 single point with band energies (48 atoms, 9 k-points, bands at 40 k-points): 68 s on 16 vCPUs (AMD EPYC)"}, {"method": "rVV10", "program": "VASP 6.6.1", "values": {"formation energy": -0.725}}, {"method": "vdW-DF-cx", "program": "VASP 6.6.1", "values": {"formation energy": -0.715}}, {"method": "vdW-DF2", "program": "VASP 6.6.1", "values": {"formation energy": -0.787}}, {"method": "vdW-DF3-opt2", "program": "VASP 6.6.1", "values": {"formation energy": -0.726}}], "meta-GGAs": [{"method": "LAK", "program": "VASP 6.6.1", "values": {"formation energy": -0.973}}, {"method": "MS2", "program": "VASP 6.6.1", "values": {"formation energy": -0.756}}, {"method": "revTPSS", "program": "VASP 6.6.1", "notes": ["In our tests this functional took one or more elements, which it isn't run on, to energies that seem too low by over 0.1 eV per atom. A compound could do the same."], "values": {"formation energy": -0.754}}, {"method": "r²SCAN", "program": "our DFT code", "values": {"formation energy": -0.932, "cohesive energy": 3.18}, "vCPU_hours": 0.74, "longest_run": "Our DFT code, r²SCAN single point (48 atoms, 9 k-points, spin-polarised): 67 s on 16 vCPUs (AMD EPYC)"}, {"method": "r²SCAN", "program": "VASP 6.6.1", "values": {"formation energy": -0.932, "cohesive energy": 3.18}}, {"method": "r²SCAN+D3", "program": "our DFT code", "values": {"formation energy": -0.923}, "vCPU_hours": 0.78, "longest_run": "Our DFT code, r²SCAN+D3 single point with band energies (48 atoms, 9 k-points, bands at 40 k-points): 56 s on 16 vCPUs (AMD EPYC)"}, {"method": "r²SCAN+D4", "program": "our DFT code", "values": {"formation energy": -0.914}, "vCPU_hours": 1.7, "longest_run": "Our DFT code, r²SCAN+D4 single point (48 atoms, 36 k-points): 2.5 min on 16 vCPUs (Intel Xeon)"}, {"method": "r²SCAN+rVV10", "program": "our DFT code", "values": {"formation energy": -0.908, "cohesive energy": 3.34}, "vCPU_hours": 0.87, "longest_run": "Our DFT code, r²SCAN+rVV10 single point (48 atoms, 9 k-points, spin-polarised): 68 s on 16 vCPUs (AMD EPYC)"}, {"method": "SCAN", "program": "VASP 6.6.1", "values": {"formation energy": -0.88}}], "hybrid functionals": [{"method": "B3LYP", "program": "our DFT code", "values": {"formation energy": -0.939}, "vCPU_hours": 3.1, "longest_run": "Our DFT code, B3LYP relaxation (48 atoms, 4 k-points, 7 steps): 2.6 min on 32 vCPUs (Intel Xeon)"}, {"method": "HSE06", "program": "our DFT code", "values": {"formation energy": -0.89}, "vCPU_hours": 2.3, "longest_run": "Our DFT code, HSE06 relaxation (48 atoms, 4 k-points, 4 steps): 1.7 min on 32 vCPUs (Intel Xeon)"}, {"method": "HSE06+D3", "program": "our DFT code", "values": {"formation energy": -0.875}, "vCPU_hours": 4.1, "longest_run": "Our DFT code, r²SCAN+rVV10 relaxation (48 atoms, 36 k-points, 5 steps): 2.2 min on 16 vCPUs (Intel Xeon)"}, {"method": "HSEsol", "program": "our DFT code", "values": {"formation energy": -0.878}, "vCPU_hours": 20, "longest_run": "Our DFT code, HSEsol relaxation (48 atoms, 4 k-points, 6 steps): 29 min on 32 vCPUs (AMD EPYC)"}, {"method": "PBE0", "program": "our DFT code", "values": {"formation energy": -0.907}, "vCPU_hours": 3.0, "longest_run": "Our DFT code, PBE0 relaxation (48 atoms, 4 k-points, 4 steps): 2.1 min on 32 vCPUs (Intel Xeon)"}, {"method": "r²SCAN0", "program": "our DFT code", "values": {"formation energy": -1.02}, "vCPU_hours": 2.8, "longest_run": "Our DFT code, r²SCAN0 relaxation (48 atoms, 4 k-points, 6 steps): 2.8 min on 32 vCPUs (Intel Xeon)"}, {"method": "r²SCANh", "program": "our DFT code", "values": {"formation energy": -0.969}, "vCPU_hours": 2.8, "longest_run": "Our DFT code, r²SCAN single point with band energies (48 atoms, 9 k-points, bands at 40 k-points): 2.0 min on 16 vCPUs (Intel Xeon)"}]}, "without_a_value": [{"methods": ["HSE06 in VASP"], "why": "It gave no result. The cell is over our size limit for HSE06 in VASP, which counts its volume, electrons and k-points."}, {"methods": ["r²SCAN in ABINIT"], "why": "It gave no result. Our own script stopped ABINIT's run of band energies, because its log had been silent for 30 minutes. But ABINIT logs only the first k-point of such a run, so it was probably still working. That is listed as an error, though the stop was ours."}, {"methods": ["r²SCAN-L in VASP"], "why": "Our set-up doesn't run it."}, {"methods": ["OFR2 in VASP"], "why": "Our set-up doesn't run it."}], "notes_on_the_results": {"notes_on_several_methods": [{"methods": ["PBE+D3", "revPBE+D3", "rVV10", "r²SCAN+D3", "r²SCAN+D4", "HSE06+D3"], "note": "Its formation energy is from bcc K (space group Im-3m), fcc Ag (space group Fm-3m), fcc In (space group Fm-3m, not its usual form) and trigonal Se (space group P3_121)."}]}}